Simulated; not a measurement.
{"formula": "Nb14MoRu", "space_group": "Cmmm", "property": "Mössbauer parameters", "of": {"nucleus": "99Ru"}, "method": {"name": "r²SCAN", "program": "dft", "known_error": "In our tests its isomer shifts missed 11 measured ones by 0.06 mm/s on average, of a range of 1.9."}, "notes": ["The parameters are for atoms at rest. Velocities are for the γ ray of 89.4 keV. The coupling is eQVzz, for the excited level's tabulated quadrupole moment Q of +231 mb (Stone, IAEA, INDC(NDS)-0833, 2021).", "The isomer shift is against Ru metal, from the density at the nucleus by a straight line that is fitted to the measured shifts of 11 sites. Four of those are complex ions, which we calculated in salts of our own choice. We haven't compared this nucleus's calculated couplings with measured ones."], "caution": "Some of these results are doubtful; see the notes after them.", "values": {"sites": {"Ru": {"isomer_shift_mm_per_s": 0.07, "quadrupole_coupling_mm_per_s": -0.12, "Vzz_1e21_V_per_m2": -1.53, "asymmetry": 0.25, "Vzz_axis": "along b"}}}, "structure": {"cell": {"a": 6.518, "b": 9.267, "c": 9.284}, "sites": [["Nb", "2a", 0, 0, 0], ["Nb", "2b", 0.5, 0, 0], ["Nb", "4e", 0.25, 0.25, 0], ["Nb", "4f", 0.25, 0.25, 0.5], ["Nb", "8n", 0, 0.2499, 0.2502], ["Nb", "8o", 0.2504, 0, 0.2618], ["Mo", "2c", 0.5, 0, 0.5], ["Ru", "2d", 0, 0, 0.5]], "relaxed_in": "r²SCAN", "starting_structure": "a calculated one from the Alexandria database"}, "ground_state": {"method": "r²SCAN", "program": "dft", "energy_above_hull_meV_per_atom": 5, "magnetic_order": "none"}, "notes_on_the_results": {"notes": ["At Ru, a coarser mesh of k-points changes the quadrupole coupling by 0.03 mm/s.", "By Löwdin's projections, Ru's d orbitals hold 7.25 electrons, and dxy + dx²−y² − (dxz + dyz)/2 − dz² is −0.01, with z along the axis of Vzz. These counts move charge from anions to cations, so they compare only between sites with like neighbours, and to about 0.03 electron. A positive imbalance makes Vzz more positive, but uneven p orbitals, which aren't counted, often outweigh it."]}, "run_times": {"this_property": ["r²SCAN single point with electric field gradients, 2 runs (16 atoms): 18 s (400 k-points) and 21 s (847 k-points) on 16 vCPUs.", "r²SCAN single point (16 atoms, 800 k-points): 25 s on 16 vCPUs (AMD EPYC).", "Together these used 17 vCPU-minutes."]}}